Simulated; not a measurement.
{"formula": "NbMo14Al", "space_group": "Cmmm", "property": "optical response and colour of a metal", "method": {"name": "r²SCAN", "program": "dft", "known_error": "In our tests on 21 metals, its reflectance near 633 nm missed the measured one by 4 percentage points in the median, but by 19 to 28 in copper, TiN and AuAl₂, and in an earlier test by 38 in VN."}, "notes": ["The spectrum is that of independent particles, without local fields or spin–orbit coupling. The free electrons' damping isn't calculated, but taken as 0.1 eV. The transitions between bands are smeared by 0.1 eV, and their lifetimes, which would smooth peaks and dips, are left out.", "A reflectance is a flat surface's at normal incidence, and the colour is that of its mirror reflection in daylight. They and ε are means over polarisations. The film is free-standing and has that mean ε, and the sunlight is AM1.5G. The sphere is far smaller than the wavelength, and a value for a range is a mean over photon energy. The dip is the lowest clear local minimum from 390 to 750 nm, and its place is only rough.", "The lowest plasmon is taken as the first energy at which ε₁ rises through zero with an ε₂ under 2, or under 5 if that zero is sharp. The strongest peak of energy loss can lie far higher. Over 8 eV ε₁ often grazes zero, so the plasmon can be many eV wide, and another zero could have counted. Its energy hasn't been tested against measurement."], "values": {"unscreened_plasma_energy_of_free_electrons_eV": 4.78, "least_unscreened_plasma_energy_over_polarisations_eV": 4.16, "polarisation_of_plasmon_and_onset": "along a", "lowest_plasmon_eV": 11.76, "interband_onset_eV": null, "reflectance_percent": {"450 nm": 57, "550 nm": 59, "633 nm": 62, "650 nm": 62}, "permittivity_at_633_nm": {"ε1": -2.9, "ε2": 31}, "dip_in_reflectance": {"wavelength_nm": 480, "reflectance_percent": 56}, "interband_ε2": {"0.5 eV": 150, "0.75 eV": 89, "1 eV": 60, "1.25 eV": 40, "1.5 eV": 32, "2 eV": 30, "3 eV": 27, "5 eV": 17}, "plasmonic_quality_−ε1/ε2_at_633_nm": 0.09, "colour_CIELAB": {"L*": 81, "a*": 2, "b*": 2, "C*": 3}, "sunlight_absorbed_by_an_opaque_piece_percent": 34, "daylight_through_a_10_nm_film_percent": 15, "width_of_hyperbolic_range_eV": 0.0, "absorption_of_a_small_sphere_in_water_um2_per_um3": {"400 to 700 nm": 9.3, "700 to 1350 nm": 3.5}, "mean_interband_ε2_from_800_to_2500_nm": 67}, "structure": {"cell": {"a": 6.301, "b": 8.931, "c": 8.925}, "sites": [["Nb", "2a", 0, 0, 0], ["Mo", "2c", 0.5, 0, 0.5], ["Mo", "2d", 0, 0, 0.5], ["Mo", "4e", 0.25, 0.25, 0], ["Mo", "4f", 0.25, 0.25, 0.5], ["Mo", "8n", 0, 0.2546, 0.2481], ["Mo", "8o", 0.2489, 0, 0.2554], ["Al", "2b", 0.5, 0, 0]], "relaxed_in": "r²SCAN", "starting_structure": "a calculated one from the Alexandria database"}, "ground_state": {"method": "r²SCAN", "program": "dft", "energy_above_hull_meV_per_atom": 55, "magnetic_order": "none"}, "notes_on_the_results": {"notes": ["The free electrons' plasma energy is 4.78 eV (5.1 along a, 5.0 along b and 4.2 along c). The plasmon is given for light polarised along a, where the crystal conducts best. That polarisation's ε₁ first rises through zero at 2.51 eV, but with an ε₂ of 25 that is too damped to count as a plasmon. The lowest zero that is sharp, or has little loss, is the plasmon at 11.76 eV.", "For light polarised along a, the ε₂ of the transitions between bands is already over 1 at 0.3 eV, the lowest energy that is looked at, so no onset is given. A clear window, in which it stays under 1 just above the plasmon, is looked for only where the plasmon lies under 5 eV.", "The absorption of a small sphere of it in water has no strong, clear peak between 0.5 and 5 eV, but rises to 26 μm² per μm³ by 5 eV. The sphere's plasmon needs ε₁ near −3.5 and a small ε₂.", "From 2.21 eV to 2.51 eV, ε₁ is negative for one polarisation and positive for another, and that is the widest of several such stretches. But to count as hyperbolic it has to be larger in size than ε₂ in both, and no such range is 0.05 eV wide. Within that stretch it comes nearest at 2.35 eV, where ε is −2.1 + 27i along a, 1.0 + 25i along b and 2.1 + 26i along c."]}, "run_times": {"this_property": ["r²SCAN single point with independent-particle optics (16 atoms, 256 k-points, 262 bands, k·p interpolation between the k-points): 2.0 min on 16 vCPUs (Intel Xeon)."]}}